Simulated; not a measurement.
{"formula": "Cm2CBr2", "space_group": "P-3m1", "property": "band gap", "method": {"name": "HSE06, without phonons or spin–orbit coupling", "program": "dft", "known_error": "We have no test on such magnets, and in our tests on four magnetic dioxides of actinides HSE06 missed the measured gap by 0.3 eV on average."}, "notes": ["The least direct gap is taken within one spin.", "HSE06 with spin–orbit coupling isn't set up here for magnets.", "The remaining notes are on the crystal's structure and ground state.", "Nearly all the compounds of Cm from which the hull is built are copies of like elements' compounds, so a missing competing phase is likelier than usual.", "Without a U, r²SCAN+rVV10 can turn an insulating oxide or halide with moments into a metal."], "caution": "The crystal's structure or ground state is in some doubt; see the notes after the results.", "structure": {"cell": {"a": 3.821, "c": 9.866}, "sites": [["Cm", "2d", "1/3", "2/3", 0.1392], ["C", "1a", 0, 0, 0], ["Br", "2d", "1/3", "2/3", 0.6609]], "relaxed_in": "r²SCAN+rVV10", "starting_structure": "a guess, made by putting other elements into a known structure and scaling its cell"}, "values": {"band_gap_eV": 0.31, "gap_type": "indirect", "valence_top_at": "Γ", "conduction_bottom_at": "M", "least_direct_gap_eV": 0.39, "least_direct_gap_at": "M", "band_gap_with_spin_orbit_eV": null}, "ground_state": {"method": "r²SCAN+rVV10", "program": "dft", "energy_above_hull_meV_per_atom": 33, "band_gap_eV": 0.0, "band_gap_with_spin_orbit_eV": 0.0, "magnetic_order": "ferromagnetic", "kind_of_order_is_decided_in_this_method": false}, "notes_on_the_results": {"notes": ["Both edges belong to the majority spin.", "The remaining notes are on the crystal's structure and ground state.", "The magnetic order is undecided, since the lowest states are too close to rank with confidence.", "r²SCAN+rVV10 can choose the wrong magnetic order in a metal."]}, "run_times": {"this_property": ["HSE06 single point with band energies, 4 runs (5 atoms, 144 k-points, spin-polarised): from 2.1 min (bands at 4 k-points) to 2.7 min (bands at 6 k-points) on 16 vCPUs (Intel Xeon), summing to 9.7 min.", "PBEsol+U single point, 2 runs (5 atoms, 36 k-points, spin-polarised): 2 to 4 s each on 4 vCPUs.", "PBEsol+U search for the lowest filling of the orbitals (5 atoms, 36 k-points, spin-polarised, light settings): 5 s on 4 vCPUs (Intel Xeon).", "Together these used 2.6 vCPU-hours."]}}